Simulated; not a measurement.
{"molecule": "NbO2(OH)", "what": "The cross section and rate for the ionisation of hydroxodioxoniobium by electrons, with its polarisability, in the gas", "formula": "HNbO3", "ligands": {"OH": "hydroxo"}, "about": "Each species is calculated as one molecule in vacuum, in its lowest form found. Molecules are chosen to fill series, and some have never been made.", "series": ["The ions of MO2(OH), in the gas", "The ions of NbO2X, in the gas", "The ions of NbOₙ(OH), in the gas"], "method": {"structure": "The lowest form found of the neutral, a singlet, from starts that the learned potential OrbMol-v2 proposed. It was relaxed in ωB97X-D3(BJ), in PySCF.", "cross_section": "The binary-encounter-Bethe (BEB) model of Kim and Rudd (Phys. Rev. A 50, 3954), a formula with no fitted constant, on the binding and kinetic energies of Hartree–Fock orbitals from PySCF 2.15.1. Those are in def2-TZVP. The level with the largest share (99%) of the orbital that ωB97X-D3(BJ)'s ion lacks is moved to ωB97M-V's vertical ionisation energy, as is any that lies above that, and the others keep Hartree–Fock's energies, which are often too deep. The rates depend strongly on those levels, so they're rougher than the peak. It's the total over all the ions that a collision gives, but leaves out excitation followed by autoionisation. Orbitals of like energies are listed together. Atoms beyond Ne have that basis uncontracted, and SBKJC core potentials, after Huo and Kim (Chem. Phys. Lett. 319, 576). Ionisation from those cores is left out.", "on_G₀W₀'s_levels": "The same sum, on ωB97X-D3(BJ)'s orbitals in that basis, with their binding energies from PySCF's G₀W₀ (density-fitted, by analytic continuation), and with no level moved. Each estimates a band of the photoelectron spectrum, without spin–orbit coupling, though beyond about 20 eV a real band often breaks up into satellites. Levels that DFT puts deeper than 40 eV only keep DFT's energies, and are marked so. A level's make-up is Löwdin's, in the free atoms' orbitals.", "dipole_and_polarisability": "ωB97M-V without its VV10 term, in PySCF, with all electrons in x2c-TZVPPall and diffuse functions. The polarisability is the electronic part alone, from the dipole in small static fields."}, "checks_against_measurements": ["On 1 measured peak cross section of a transition metal's compound, BEB on Hartree–Fock's levels is off by 0.30 Å² (2.0%), but that is too few to judge. BEB on G₀W₀'s levels is off by 9.7%.", "The rates, and the cross sections away from the peak, aren't checked.", "On 23 measured first photoelectron bands of transition metals' compounds (mostly closed shells), G₀W₀ is off by a mean of 0.25 eV (2.6%) and at most 0.7 eV, which passes the limit of 5% that was set beforehand. Their deeper levels aren't checked.", "On 16 measured polarisabilities (of hydrides, halides, three metallocenes and OsO4), ωB97M-V is off by a mean of 0.31 Å³ (3.6%), which passes the limit of 6% that was set beforehand, as do its trends. It had no case like this one, so this counts as unchecked."], "doubts": ["Some of these results are doubtful; see the notes after them."], "vertical_ionisation_energy_eV": {"ωB97M-V": 10.61, "PBE0-D3(BJ)": 10.42, "r²SCAN-D4": 10.3, "B2GP-PLYP-D3(BJ)": 10.91, "CCSD(T)": 10.66}, "Hartree–Fock_orbitals_[binding_eV,kinetic_eV,electrons]": [[12.2, 62.5, 2, "moved to the ionisation energy"], [12.7, 56.0, 2], [12.8, 62.0, 2], [13.6, 55.7, 2], [14.4, 58.8, 2], [14.8, 55.1, 2], [15.1, 55.8, 2], [15.7, 55.7, 2], [19.2, 53.3, 2], [32.4, 81.8, 4], [35.8, 74.4, 2], [48.9, 45.7, 4], [49.7, 45.0, 2], [78.1, 30.8, 2], [559.3, 794.5, 6]], "BEB_cross_section_Å²": {"12 eV": 0.103, "15 eV": 0.654, "20 eV": 2.38, "30 eV": 4.96, "50 eV": 7.37, "70 eV": 8.26, "100 eV": 8.5, "200 eV": 7.33, "500 eV": 4.61, "1000 eV": 2.87}, "its_peak": {"eV": 94, "Å²": 8.51}, "BEB_rate_coefficient_for_Maxwellian_electrons_m³_per_s": {"kT = 2 eV": {"value": 1e-16, "with_the_methods'_highest_and_lowest_ionisation_energies": [9.2e-17, 1.1e-16]}, "kT = 3 eV": {"value": 1e-15, "with_the_methods'_highest_and_lowest_ionisation_energies": [9.9e-16, 1.1e-15]}, "kT = 5 eV": {"value": 8.2e-15, "with_the_methods'_highest_and_lowest_ionisation_energies": [8e-15, 8.4e-15]}, "kT = 10 eV": {"value": 4.9e-14, "with_the_methods'_highest_and_lowest_ionisation_energies": [4.8e-14, 5e-14]}}, "on_G₀W₀'s_levels": {"G₀W₀_levels_[binding_eV,kinetic_eV,electrons,make-up]": [[10.7, 65.2, 2, "98% O 2p"], [11.3, 65.5, 2, "92% O 2p"], [11.6, 59.9, 2, "92% O 2p"], [12.2, 59.5, 2, "82% O 2p"], [12.9, 56.1, 4, "72% O 2p, 24% Nb 4d"], [13.3, 55.4, 2, "70% O 2p, 25% Nb 4d"], [13.7, 55.1, 2, "69% O 2p, 25% Nb 4d"], [17.4, 54.9, 2, "69% O 2p"], [27.0, 83.5, 4, "81% O 2s"], [30.8, 75.0, 2, "74% O 2s"], [43.4, 45.1, 6, "94% Nb 4p", "DFT's"], [68.2, 30.9, 2, "96% Nb 4s", "DFT's"], [522.8, 793.9, 6, "100% O 1s", "DFT's"]], "BEB_cross_section_Å²": {"12 eV": 0.162, "15 eV": 1.28, "20 eV": 3.39, "30 eV": 6.27, "50 eV": 8.94, "70 eV": 9.85, "100 eV": 10.0, "200 eV": 8.49, "500 eV": 5.27, "1000 eV": 3.27}, "its_peak": {"eV": 90, "Å²": 10.0}, "BEB_rate_coefficient_for_Maxwellian_electrons_m³_per_s": {"kT = 2 eV": 1.7e-16, "kT = 3 eV": 1.6e-15, "kT = 5 eV": 1.2e-14, "kT = 10 eV": 6.3e-14}, "agreement": "Its first level, at 10.66 eV, is within 1% of ωB97M-V's vertical ionisation energy. Its peak is 18% above that on Hartree–Fock's levels, and its rate at kT = 3 eV is 56% above theirs."}, "in_ωB97M-V": {"dipole_moment_D": 4.68, "mean_polarisability_Å³": 6.74}, "atoms_in_ωB97X-D3(BJ)_Å": "Nb 0.000 0.000 0.000; O -0.970 1.334 -0.450; O 0.391 0.120 1.659; O 1.454 -0.383 -1.208; H 2.392 -0.541 -1.108", "notes_on_the_results": {"doubts": ["In the reference determinant of B2GP-PLYP-D3(BJ), NbO2(OH)⁺ at the neutral's structure is a mixture of spins (⟨S²⟩ is 0.92, against 0.75 for a pure doublet), which makes B2GP-PLYP-D3(BJ) less sure."]}, "run_times": ["ωB97X-D3(BJ) relaxations of a neutral species, with its vibrations, and its single points in four functionals and with spin–orbit coupling, and its ions at that structure, its Hartree–Fock orbitals and its dipole in small fields, in PySCF (5 atoms): 414 s on 4 vCPUs (AMD EPYC).", "ωB97X-D3(BJ) single points of a neutral and its cation, with the neutral's Hartree–Fock orbitals and G0W0 levels, in PySCF (5 atoms): 22 s on 4 vCPUs (AMD EPYC)."]}